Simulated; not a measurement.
{"formula": "CeAmCl6", "space_group": "P-6", "property": "band gap", "method": {"name": "HSE06, without phonons or spin–orbit coupling", "program": "our DFT code", "known_error": "We have no test on such magnets, and in our tests on four magnetic dioxides of actinides HSE06 missed the measured gap by 0.3 eV on average."}, "notes": ["The least direct gap is taken within one spin.", "With americium this gap may depend on the code: in our one test, of its diiodide, VASP's was 0.4 eV narrower than our DFT code's.", "HSE06 with spin–orbit coupling isn't set up here for magnets.", "Spin–orbit coupling, which is left out, splits a partly filled f shell, and may change this gap markedly.", "The remaining notes are on the crystal's structure and ground state.", "Nearly all the compounds of Am from which the hull is built are copies of like elements' compounds, so a missing competing phase is likelier than usual.", "A partly filled 5f shell has several states in r²SCAN, and a calculation can end in one that is up to 0.1 eV per atom above the lowest, with another gap and another ranking of the magnetic orders. In our tests against measurement, r²SCAN bound trivalent americium too weakly, by about 0.8 eV for each Am atom, and tetravalent by 0.4. So it can make americium divalent where it really isn't.", "The ground state's moments on americium are the spins alone, without the orbital moments that spin–orbit coupling brings. In trivalent americium, the usual kind, the orbital moment cancels the spin, so americium may really have no moment.", "r²SCAN puts the filled 5f levels of americium too high and the empty ones too low, so the real gap may be much wider than r²SCAN's, as it was by 1.5 to 2 eV in our tests of three dioxides.", "The ground state's two gaps alone don't show whether spin–orbit coupling has inverted the bands.", "r²SCAN+U can choose the wrong magnetic order, or give one to a crystal that really has none."], "caution": "The crystal's structure or ground state is in some doubt; see the notes after the results.", "structure": {"cell": {"a": 7.475, "c": 4.277}, "sites": [["Ce", "1a", 0, 0, 0], ["Am", "1d", "1/3", "2/3", 0.5], ["Cl", "3j", 0.0582, 0.4216, 0], ["Cl", "3k", 0.2785, 0.2491, 0.5]], "relaxed_in": "r²SCAN+U (U = 1 eV on Ce)", "starting_structure": "a guess, made by putting other elements into another crystal's structure, with its cell estimated from like compounds, by learned potentials and a fit to DFT's volumes"}, "values": {"band_gap_eV": 2.27, "gap_type": "indirect", "valence_top_at": "M", "conduction_bottom_at": "L", "least_direct_gap_eV": 2.33, "least_direct_gap_at": "M", "band_gap_with_spin_orbit_eV": null, "sizes_of_the_largest_moments_within_atomic_spheres_μB": {"Am": 5.82, "Ce": 0.99}}, "ground_state": {"method": "r²SCAN+U", "program": "our DFT code", "energy_above_hull_meV_per_atom": 1, "band_gap_eV": 0.08, "band_gap_with_spin_orbit_eV": 0.13, "magnetic_order": "ferromagnetic", "kind_of_order_is_decided_in_this_method": false}, "notes_on_the_results": {"notes": ["Both edges belong to the majority spin.", "The remaining notes are on the crystal's structure and ground state.", "The magnetic order is undecided, since the lowest states are too close to rank with confidence.", "An order of the f orbitals strains the crystal by up to 0.4% and shifts atoms by up to 0.03 Å, which is averaged out in the structure that is given."]}, "run_times": {"this_property": ["Our DFT code, HSE06 single point with band energies, 3 runs (8 atoms, 45 k-points, spin-polarised): from 5.5 min (bands at 9 k-points) to 25 min (bands at 10 k-points) on 16 vCPUs (Intel Xeon), summing to 47 min.", "Our DFT code, PBEsol+U single point, 2 runs (8 atoms, 12 k-points, spin-polarised): 38 s to 3.9 min each on 4 vCPUs (Intel Xeon).", "Our DFT code, PBEsol+U search for the lowest filling of the orbitals (8 atoms, 12 k-points, spin-polarised, light settings): 3.7 min on 4 vCPUs (Intel Xeon).", "Together these used 13 vCPU-hours."]}}